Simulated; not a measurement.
{"formula": "SmScO3", "space_group": "Pnma", "property": "the gap in a hybrid whose exact exchange follows the crystal's screening at every distance", "method": {"name": "a range-separated dielectric-dependent hybrid, starting from the crystal as relaxed in r²SCAN", "program": "dft", "run_in": "DD-RSH-CAM", "in_general": "DD-RSH-CAM (Chen et al., 2018, Phys. Rev. Materials 2, 073803) has full exact exchange at short range, and at long range a share 1/ε∞, by r²SCAN. Elements beyond Ni bring spin–orbit coupling, except beside some lanthanides. Zero-point motion is omitted. On 37 semiconductors without O or Cu, at measured cells, its mean error was 0.16 eV, and plain HSE06's 0.22. Many oxides' gaps are 0.5 to 1 eV too wide. The DFT code gives the permittivity, the screening and the levels. Our own scripts fit the range, and find the band edges, taking levels between the k-mesh's points from a like hybrid of shorter range.", "caveats": ["Our PAW files hold the 4f electrons of Sm in the core, as those of a trivalent ion, so its 4f moments and levels are left out unless a method treats that shell by name."]}, "notes": ["The DFT code calculated the crystal as relaxed in r²SCAN, with no atom moved, and made its orbitals self-consistent in the dielectric-dependent hybrid DD-RSH-CAM. Here its share of exact exchange falls from 100% at short range to 22.4% at long range, and the rest is PBE's. The share is half way down when two electrons are 0.33 Å apart.", "The 4f electrons of Sm are held in the core, so this is the gap between the other bands, and any 4f level inside it is missed. The hybrid's stated error wasn't measured on such crystals.", "The DFT code can't include spin–orbit coupling with that core."], "structure": {"cell": {"a": 5.774, "b": 7.966, "c": 5.513}, "sites": [["Sm", "4c", 0.0603, 0.25, 0.4825], ["Sc", "4a", 0, 0, 0], ["O", "4c", 0.4542, 0.25, 0.6167], ["O", "8d", 0.1971, 0.5612, 0.6952]], "relaxed_in": "r²SCAN", "starting_structure": "a measured one from the Crystallography Open Database"}, "values": {"band_gap_by_DD-RSH-CAM_in_eV": 7.6, "excess_of_the_least_direct_gap_over_the_band_gap_by_DD-RSH-CAM_in_eV": 0.05, "electronic_permittivity_by_r²SCAN": 4.47, "inverse_range_of_the_screening_in_Å⁻¹": 1.43}, "notes_on_the_results": {"notes": ["The share at long range is the inverse of the electronic permittivity, which by perturbation theory in r²SCAN is 4.47, the mean of the principal values 4.32, 4.53 and 4.56.", "The inverse range, μ = 1.43 Å⁻¹, is fitted to the screening, as calculated at 1046 wavevectors in the random-phase approximation on r²SCAN's bands.", "Band gap in DD-RSH-CAM, without spin–orbit coupling: 7.60 eV, indirect, from Γ to the zone-boundary point k = (0, 0.5, 0.5). The least direct gap is 7.65 eV, at Γ. Here k is in the reciprocal axes of the conventional cell."]}, "run_times": {"this_calculation": ["r²SCAN DFPT permittivity and Born charges with their ground state (20 atoms, 36 k-points, 144-point k-mesh for the field's response in a reduced basis): 9.2 min on 4 vCPUs (Intel Xeon Platinum 8488C).", "RPA@r²SCAN dielectric matrix at one q-point with its ground state (20 atoms, 2 k-points, 1,058 empty bands, 150 eV screening cutoff): 40 s on 16 vCPUs (AMD EPYC).", "DD-RSH-CAM single point (20 atoms, 24 k-points): 28 s on 16 vCPUs (AMD EPYC).", "DD-RSH-CAM's screened stand-in single point with band energies (20 atoms, 24 k-points, bands at 4 k-points): 2.6 min on 16 vCPUs (AMD EPYC).", "Together these used 96 vCPU-minutes."]}}